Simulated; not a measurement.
{"formula": "CaMgP2O7", "space_group": "P-1", "property": "point defect", "of": {"defect": "Li on Ca's site"}, "method": {"name": "HSE06 supercell at one k-point, with the atoms held where r²SCAN left them after a search in PBEsol, and corrected for its size", "program": "VASP 6.6.1, with our DFT code for the band gap and the permittivities, and pydefect 0.10.1 for the correction", "known_error": "Only two deep acceptors' levels were checked, which were 0.06 and 0.13 eV deeper than measured; it binds localised holes less deeply than our study in r²SCAN, by up to 2 eV in the widest gaps."}, "notes": ["Charges from +1 to −1 were calculated, in a supercell of 88 atoms whose images lie 9.5 Å apart. There, at one mean-value k-point, away from Γ, VASP relaxed ten defect structures with PBEsol, and then, with r²SCAN, the best at each charge that the defect held. A relaxation stops, often at its first step in the second functional, once it is predicted to gain under 4 meV more in the first or 8 meV in the second, and that gain is counted. One that runs out of steps may have up to 50 meV left. The size correction (after Kumagai and Oba) uses a static permittivity of 6.8 to 10.7 by axis.", "Only the nearest neighbours are listed, so longer bonds may be left out.", "The remaining notes are on the crystal's structure and ground state.", "The gap in r²SCAN is typically 20 to 30% too narrow, by our tests."], "caution": "Some of these results are doubtful; see the notes after them.", "structure": {"cell": {"a": 6.437, "b": 6.531, "c": 6.622, "alpha": 66.14, "beta": 87.03, "gamma": 82.52}, "sites": [["Ca", "2i", 0.14, 0.2313, 0.3203], ["Mg", "2i", 0.3512, 0.4017, 0.7251], ["P", "2i", 0.142, 0.7307, 0.2493], ["P", "2i", 0.3709, 0.8615, 0.8276], ["O", "2i", 0.029, 0.3949, 0.7828], ["O", "2i", 0.066, 0.8838, 0.3631], ["O", "2i", 0.2195, 0.8947, 0.0169], ["O", "2i", 0.2716, 0.7066, 0.7534], ["O", "2i", 0.3283, 0.5542, 0.3646], ["O", "2i", 0.3743, 0.1023, 0.6575], ["O", "2i", 0.4158, 0.244, 0.063]], "relaxed_in": "r²SCAN", "starting_structure": "a guess, made by putting other elements into another crystal's structure, and relaxing or resizing it with learned potentials"}, "values": {"host_band_gap_eV": 7.22, "stable_charges": [0, -1], "further_charges_may_be_stable": true, "transition_levels": [{"charges": "0/-1", "above_valence_band_eV": 0.78, "below_conduction_band_eV": 6.44}]}, "ground_state": {"method": "r²SCAN", "program": "our DFT code", "energy_above_hull_meV_per_atom": 0, "magnetic_order": "none"}, "notes_on_the_results": {"notes": ["VASP then ran HSE06 on two of the defect's structures and on the perfect cell, with the atoms held. Those are the states that were stable in r²SCAN or might become so, and the hybrid hasn't tested any other charge. The valence-band top is the perfect cell's highest level, moved by r²SCAN's step from its k-point to the true top, and the gap of 7.2 eV is HSE06's by our DFT code.", "As the Fermi level rises through the gap, the defect's charge goes from 0 to −1. (0/−1) lies 0.78 eV above the valence-band top and 6.44 eV below the conduction-band bottom. No positive state was found to be stable in the gap (but no starting structure put a second hole into the first one's distortion).", "Counting from the valence-band top, the study from r²SCAN's energies, in the same gap, has (0/−1) at 1.83 eV. That study's energy at a charge of 0 isn't plain r²SCAN's, whose self-interaction tends to spread a carrier. The trapped hole's energy is taken from its orbital, as calculated in the same structure without that carrier.", "At a charge of −1, it has 4 O at 2.00 to 2.20 Å, where Ca had 7 O at 2.28 to 2.68 Å (of which 3 O are now 2.97 to 3.26 Å away), and lies 0.7 Å off the site. At a charge of 0, with one unpaired electron and 86% of the atoms' spin on two O, it has 4 O at 1.96 to 2.17 Å, where Ca had 7 O at 2.28 to 2.68 Å (of which 3 O are now 2.96 to 3.28 Å away), and lies 0.7 Å off the site.", "With self-interaction taken out, the study in r²SCAN traps a hole 1.83 eV from the valence-band top, at a charge of 0. Methods can differ by half an eV or more on such a carrier, even on one structure.", "HSE06 often makes so wide a gap too narrow, by a few tenths of an eV or, in the widest, by over 2 eV, so levels may lie further from one edge or both than is given, and one just inside the true gap may be missed."]}, "run_times": {"this_property": ["Our DFT code, r²SCAN single point (22 atoms, 48 k-points): 14 s on 4 vCPUs (AMD EPYC).", "Our DFT code, HSE06 single point with band energies (22 atoms, 3×3×3 k-mesh, bands at 1 k-point): 82 s on 16 vCPUs (AMD EPYC).", "Our DFT code, r²SCAN single point with band energies (22 atoms, 80 k-points, bands at 4 k-points): 12 s on 16 vCPUs (AMD EPYC).", "Our DFT code, r²SCAN DFPT Γ-point phonons, permittivity and Born charges with their ground state (22 atoms, 48 k-points, further k-points of its own for the field's response): 58 s on 16 vCPUs (AMD EPYC).", "pydefect, finite-size charge corrections, 26 runs: 2 to 4 s each on 4 vCPUs, summing to 67 s.", "Its runs, timed or not, include those on the perfect crystal, and the semilocal search for the defect's structures."]}}